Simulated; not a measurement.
{"material": "amorphous La₀.₅Ta₀.₅O₁.₇₁N₀.₁₉ on InAs", "family": "amorphous insulators on silicon, germanium and other cubic channels", "design": {"channel": "InAs", "host": "La", "guest": "Ta", "share": 0.5, "nitrogen": 0.1}, "what": "one cell of amorphous La₀.₅Ta₀.₅O₁.₇₁N₀.₁₉", "formula": "La16Ta16N6O55", "method": "Quenched from the melt with the learned potential PET-MAD, which also gave the vibrations, and relaxed with its cell in r²SCAN (our DFT code). The gap with vibrations is from one snapshot, so its difference from the gap at rest is noisy. A gap is at Γ. It passes over one filled level for every 20 anions, and up to as many empty ones that are spread over fewer than ten atoms. The optical permittivity is from r²SCAN in VASP.", "check_against_measurements": {"summary": "This method failed its check, against internal photoemission from one group on 12 channels and photoemission from seven groups on silicon. Between channels, a change in the insulator's conduction edge over the channel's valence edge was 0.68 eV off (root mean square), where 0.5 was allowed and predicting no change gives 0.70. A change of insulator was 0.69 eV off for electrons, against 0.64, and 0.87 for holes, against 0.92. Without silica, both were about twice as far off as predicting no change. Against internal photoemission, the conduction edges of insulators other than silica lay 0.5 eV too low on silicon, on average, and 0.5 eV too high on germanium. Barriers for holes were 0.7 eV too high on average, and Al₂O₃'s and HfO₂'s on silicon 0.9 to 2.3 eV too high. Nine of the alloy channels weren't compared, SiGe among them. The channel's gap, which the barrier for electrons subtracts, is unchecked, as are the density, the permittivity and the bonds.", "properties": {}}, "caveats": ["By our own rule, a cell is partly crystallised if its cations' strongest Bragg peak is over half a perfect crystal's. Glassy ones have 0.15 to 0.4 of it, and some lie between.", "The hybrid's gaps of these glasses can miss those of real films by about 2 eV either way. Silica's is 9.9 eV against a measured 8.9 (Afanas'ev and Stesmans, 2000)."], "quench_ps": 13.8, "partly_crystallised": false, "density_g_cm3": 6.883, "optical_permittivity_zz": 4.181, "gap_ev": {"r2scan": 3.777, "hse06": 4.742, "dielectric_dependent_pbe0": 5.41, "dielectric_dependent_pbe0_with_vibrations": 5.045}, "cations": {"La": {"anions_around": 7.125, "median_bond_angstrom": 2.5}, "Ta": {"anions_around": 5.375, "median_bond_angstrom": 1.937}}, "largest_force_left_ev_angstrom": 0.032, "structure_from_learned_potential": {"lattice_angstrom": [[11.457, 0.0, 0.0], [0.0, 11.457, 0.0], [0.0, 0.0, 11.457]], "sites_fractional": [["Ta", 0.1222, 0.2033, 0.2105], ["La", 0.6011, 0.2566, 0.3909], ["N", 0.9097, 0.4736, 0.6182], ["La", 0.8757, 0.2295, 0.6268], ["O", 0.1712, 0.8992, 0.5182], ["N", 0.2346, 0.8076, 0.1415], ["O", 0.4943, 0.8207, 0.1076], ["La", 0.7838, 0.741, 0.0679], ["O", 0.0165, 0.5367, 0.3762], ["Ta", 0.2253, 0.071, 0.9828], ["O", 0.4351, 0.677, 0.5633], ["O", 0.6909, 0.3648, 0.9778], ["La", 0.9256, 0.009, 0.8946], ["O", 0.6963, 0.3238, 0.2133], ["O", 0.7455, 0.0961, 0.7539], ["O", 0.9903, 0.49, 0.1284], ["O", 0.0641, 0.7476, 0.3179], ["O", 0.9145, 0.0158, 0.6016], ["O", 0.241, 0.1069, 0.6429], ["O", 0.1302, 0.0564, 0.2913], ["La", 0.0451, 0.8991, 0.1782], ["O", 0.861, 0.5953, 0.9325], ["Ta", 0.6131, 0.2245, 0.9291], ["O", 0.0476, 0.8571, 0.7463], ["Ta", 0.1536, 0.2204, 0.7279], ["O", 0.5725, 0.4355, 0.5132], ["Ta", 0.9275, 0.6856, 0.3872], ["O", 0.9843, 0.2552, 0.2672], ["O", 0.0061, 0.1778, 0.7912], ["O", 0.4187, 0.1968, 0.3086], ["La", 0.1736, 0.5915, 0.2247], ["Ta", 0.5327, 0.3411, 0.6698], ["Ta", 0.7199, 0.9494, 0.691], ["Ta", 0.4929, 0.6598, 0.0397], ["O", 0.404, 0.6348, 0.1947], ["O", 0.4076, 0.9536, 0.2999], ["Ta", 0.3288, 0.3413, 0.2883], ["O", 0.7019, 0.606, 0.6549], ["O", 0.6835, 0.9333, 0.5277], ["La", 0.8984, 0.6551, 0.7344], ["La", 0.2098, 0.78, 0.8893], ["Ta", 0.5968, 0.4145, 0.115], ["O", 0.2939, 0.4837, 0.3738], ["O", 0.645, 0.0783, 0.9862], ["O", 0.5612, 0.7819, 0.3508], ["La", 0.309, 0.4031, 0.9183], ["O", 0.314, 0.743, 0.3808], ["O", 0.4916, 0.4085, 0.2578], ["N", 0.2338, 0.337, 0.1564], ["O", 0.5079, 0.2574, 0.0527], ["O", 0.8114, 0.8546, 0.7842], ["Ta", 0.5551, 0.9262, 0.4184], ["Ta", 0.3675, 0.803, 0.2292], ["O", 0.0738, 0.1368, 0.066], ["N", 0.511, 0.228, 0.8003], ["O", 0.1089, 0.9463, 0.9607], ["O", 0.2077, 0.2606, 0.374], ["O", 0.454, 0.4661, 0.7425], ["O", 0.1843, 0.6543, 0.5851], ["La", 0.4095, 0.0366, 0.7375], ["Ta", 0.2919, 0.7655, 0.5552], ["Ta", 0.0187, 0.5777, 0.9883], ["Ta", 0.0209, 0.8923, 0.5924], ["O", 0.4313, 0.9475, 0.5272], ["O", 0.1888, 0.5445, 0.0117], ["O", 0.0185, 0.7205, 0.0596], ["O", 0.3376, 0.9658, 0.9172], ["O", 0.2036, 0.3784, 0.731], ["N", 0.9302, 0.7658, 0.5364], ["O", 0.8729, 0.9175, 0.0562], ["O", 0.6192, 0.6939, 0.9419], ["O", 0.6412, 0.5711, 0.1428], ["La", 0.5242, 0.6748, 0.7451], ["La", 0.2791, 0.0774, 0.4333], ["La", 0.1234, 0.4554, 0.5441], ["O", 0.4702, 0.4862, 0.0198], ["O", 0.7855, 0.3264, 0.4599], ["O", 0.6984, 0.3484, 0.681], ["O", 0.0722, 0.6197, 0.8318], ["O", 0.3897, 0.6747, 0.9151], ["N", 0.2485, 0.1939, 0.8734], ["O", 0.786, 0.5677, 0.4118], ["La", 0.4988, 0.0609, 0.1446], ["La", 0.871, 0.413, 0.274], ["O", 0.8414, 0.7515, 0.2659], ["La", 0.4933, 0.5866, 0.3882], ["O", 0.3227, 0.8223, 0.71], ["Ta", 0.7585, 0.4801, 0.5563], ["O", 0.0674, 0.2639, 0.5824], ["O", 0.2991, 0.1007, 0.123], ["O", 0.5756, 0.9028, 0.7424], ["O", 0.4779, 0.2249, 0.5641], ["O", 0.6141, 0.0493, 0.3262]]}, "structure_after_r2scan": {"lattice_angstrom": [[11.734, 0.052, 0.637], [0.052, 11.513, -0.108], [0.637, -0.108, 10.897]], "sites_fractional": [["Ta", 0.1234, 0.2057, 0.2424], ["La", 0.6035, 0.2453, 0.3657], ["N", 0.8792, 0.4593, 0.6387], ["La", 0.9121, 0.2183, 0.5597], ["O", 0.1706, 0.8889, 0.534], ["N", 0.2452, 0.8187, 0.1441], ["O", 0.5146, 0.801, 0.0903], ["La", 0.7417, 0.7588, 0.1368], ["O", 0.0226, 0.5257, 0.3893], ["Ta", 0.2146, 0.0798, 0.9973], ["O", 0.4439, 0.6843, 0.5618], ["O", 0.7128, 0.37, 0.9369], ["La", 0.9069, 0.0052, 0.9129], ["O", 0.7166, 0.3384, 0.1953], ["O", 0.7378, 0.139, 0.6925], ["O", 0.0096, 0.4914, 0.1271], ["O", 0.0689, 0.7356, 0.3291], ["O", 0.9104, 0.9926, 0.5796], ["O", 0.2367, 0.1193, 0.6269], ["O", 0.1094, 0.0542, 0.3133], ["La", 0.0277, 0.8875, 0.1999], ["O", 0.8541, 0.6276, 0.0016], ["Ta", 0.6541, 0.2329, 0.8546], ["O", 0.0276, 0.8677, 0.7735], ["Ta", 0.1378, 0.2216, 0.7339], ["O", 0.5654, 0.4228, 0.5062], ["Ta", 0.933, 0.668, 0.4096], ["O", 0.9901, 0.2618, 0.3337], ["O", 0.9953, 0.1563, 0.7782], ["O", 0.4308, 0.1867, 0.2909], ["La", 0.1819, 0.5775, 0.2293], ["Ta", 0.5067, 0.3314, 0.6594], ["Ta", 0.7254, 0.9757, 0.6688], ["Ta", 0.5112, 0.6358, 0.0166], ["O", 0.3983, 0.6256, 0.1775], ["O", 0.4274, 0.9435, 0.281], ["Ta", 0.3357, 0.3361, 0.2881], ["O", 0.6815, 0.6075, 0.6514], ["O", 0.6812, 0.9245, 0.5121], ["La", 0.8296, 0.6463, 0.7825], ["La", 0.2284, 0.7839, 0.9209], ["Ta", 0.6132, 0.3973, 0.0873], ["O", 0.3057, 0.4783, 0.3783], ["O", 0.71, 0.0993, 0.9255], ["O", 0.5871, 0.7731, 0.3267], ["La", 0.2983, 0.3984, 0.921], ["O", 0.3243, 0.7428, 0.3831], ["O", 0.4979, 0.3944, 0.2464], ["N", 0.2363, 0.3527, 0.167], ["O", 0.5531, 0.2467, 0.0396], ["O", 0.7925, 0.8719, 0.7684], ["Ta", 0.564, 0.9203, 0.3971], ["Ta", 0.3756, 0.7949, 0.2159], ["O", 0.072, 0.1673, 0.0893], ["N", 0.5038, 0.2251, 0.8056], ["O", 0.1073, 0.9605, 0.9806], ["O", 0.2228, 0.2426, 0.3809], ["O", 0.3888, 0.4281, 0.7197], ["O", 0.2031, 0.6658, 0.6275], ["La", 0.397, 0.0568, 0.7289], ["Ta", 0.303, 0.7729, 0.5669], ["Ta", 0.0164, 0.5913, 0.99], ["Ta", 0.016, 0.8719, 0.61], ["O", 0.4332, 0.9389, 0.5169], ["O", 0.1908, 0.5711, 0.9858], ["O", 0.046, 0.7397, 0.0433], ["O", 0.3506, 0.9872, 0.9438], ["O", 0.1512, 0.3799, 0.786], ["N", 0.9442, 0.7278, 0.5735], ["O", 0.8601, 0.913, 0.0874], ["O", 0.6389, 0.6791, 0.9064], ["O", 0.6276, 0.5663, 0.1323], ["La", 0.5335, 0.7396, 0.7314], ["La", 0.2823, 0.0562, 0.4183], ["La", 0.0884, 0.4936, 0.6202], ["O", 0.4869, 0.4705, 0.9937], ["O", 0.7749, 0.318, 0.4588], ["O", 0.6628, 0.3583, 0.7031], ["O", 0.0182, 0.5843, 0.8159], ["O", 0.4098, 0.6759, 0.9003], ["N", 0.2406, 0.185, 0.867], ["O", 0.7938, 0.5557, 0.4138], ["La", 0.4834, 0.0663, 0.1048], ["La", 0.8796, 0.4098, 0.272], ["O", 0.858, 0.7595, 0.2961], ["La", 0.492, 0.5748, 0.3751], ["O", 0.3335, 0.8432, 0.722], ["Ta", 0.7438, 0.4659, 0.569], ["O", 0.0826, 0.2906, 0.587], ["O", 0.2809, 0.116, 0.1458], ["O", 0.5769, 0.9483, 0.7399], ["O", 0.4769, 0.2034, 0.5563], ["O", 0.6262, 0.0389, 0.2981]]}, "run_times": ["r²SCAN and HSE06 on the channel's crystal in our DFT code (8 atoms): 52 s on 16 vCPUs (AMD EPYC).", "melt, quench and vibrations of the glass with PET-MAD, 6 runs (93 atoms): 976 to 1,586 s each on 4 vCPUs (Intel Xeon).", "r²SCAN relaxation of the glass in our DFT code, 6 runs (93 atoms): 315 to 918 s each on 16 vCPUs (Intel Xeon).", "levels of the glass in our DFT code, once with HSE06 and twice with dielectric-dependent PBE0, 6 runs (93 atoms): 209 to 682 s each on 16 vCPUs (AMD EPYC, Intel Xeon).", "melt and quench of the insulator on the channel with PET-MAD, 10 runs (239 atoms): 629 to 1,453 s each on 16 vCPUs (AMD EPYC, Intel Xeon).", "r²SCAN relaxation of the stack in our DFT code, 10 runs (239 atoms): 342 to 2,094 s each on 16 vCPUs (AMD EPYC, Intel Xeon)."]}